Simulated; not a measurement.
{"formula": "Nb6Mo5Ge", "space_group": "Immm", "property": "orbital make-up of the electronic states", "method": {"name": "r²SCAN, with Löwdin's projections of the states", "program": "our DFT code", "known_error": "In our tests on 61 crystals, our DFT code and VASP agreed within 0.05 eV on a centre and 1 point on a share nine times in ten, but another choice of orbitals often changes a share by 10 to 60% of itself, and typically moves a centre by 0.1 eV, or by 0.3 for an early metal's d and 0.7 for a metal's p."}, "notes": ["Our DFT code projects the states on free atoms' orbitals, made orthogonal by Löwdin's method, and our own script averages over energy, so counts and shares are approximate.", "A shell's centre is the mean energy of the middle 80% of its filled states, over all its element's atoms, and its marks are the means around their 10% and 90% points. Its count includes its share of the bonds, so a formally empty shell has one too.", "Energies are from the Fermi level, and states are counted down to −17 eV. A shell may have gaps between its marks, so its centre is a mean and needn't be a level. Weight in a distant band can pull a mark far out, and the centre too.", "Densities of states are of both spins, and are converged to about 5%, except beside narrow peaks and in dips. Those at the Fermi level are averaged over about 0.1 eV, so beside a steep edge they take in its tail.", "The rest of the states lies in shells that aren't named, such as most elements' outer s, or in no orbital, as between the atoms. Most metals' empty p shells aren't projected on, so their neighbours' counts and shares take in part of that weight."], "values": {"filled_shells": {"Nb 4d": {"electrons_per_atom": 4.2, "centre_eV": -2.29, "lower_mark_eV": -4.2, "upper_mark_eV": -0.6}, "Mo 4d": {"electrons_per_atom": 5.3, "centre_eV": -2.15, "lower_mark_eV": -3.9, "upper_mark_eV": -0.7}, "Ge 4s": {"electrons_per_atom": 1.3, "centre_eV": -9.52, "lower_mark_eV": -9.9, "upper_mark_eV": -4.6}, "Ge 4p": {"electrons_per_atom": 2.9, "centre_eV": -3.73, "lower_mark_eV": -5.2, "upper_mark_eV": -1.2}}, "states_at_the_fermi_level_per_eV_per_atom": 0.54, "mean_states_per_eV_per_atom_in_ranges_from_the_fermi_level": {"−1.5 to 0 eV": 0.99, "−0.3 to 0 eV": 0.62, "0 to 0.3 eV": 0.52, "0 to 1.5 eV": 0.59}, "shares_at_the_fermi_level_percent": {"Nb 4d": 41, "Mo 4d": 37, "Ge 4p": 4, "Ge 4s": 1, "the rest": 18}, "states_at_the_fermi_level_per_eV_per_atom_of_its_element": {"Nb 4d": 0.44, "Mo 4d": 0.48, "Ge 4s": 0.05, "Ge 4p": 0.24}}, "structure": {"cell": {"a": 4.54, "b": 6.465, "c": 13.64}, "sites": [["Nb", "4g", 0, 0.2411, 0], ["Nb", "8l", 0, 0.2527, 0.3316], ["Mo", "2b", 0, 0.5, 0.5], ["Mo", "4i", 0, 0, 0.1686], ["Mo", "4j", 0.5, 0, 0.3393], ["Ge", "2c", 0.5, 0.5, 0]], "relaxed_in": "r²SCAN", "starting_structure": "a calculated one from the Alexandria database"}, "ground_state": {"method": "r²SCAN", "program": "our DFT code", "energy_above_hull_meV_per_atom": 69, "magnetic_order": "none"}, "notes_on_the_results": {"notes": ["Within 1.5 eV of the Fermi level the density of states, per eV and atom and averaged over about 0.1 eV, is highest (1.37) at the lower end of that range. Within 1.5 eV of the Fermi level it is lowest (0.45) at +0.70 eV."]}, "run_times": {"this_property": ["Our DFT code, r²SCAN single point with density of states (12 atoms, 8×8×8 k-mesh, 15×15×15 k-mesh for the density of states): 51 s on 16 vCPUs (AMD EPYC)."]}}